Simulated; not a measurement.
{"formula": "Sr3LaCu4O8", "space_group": "Pmc2_1", "property": "effective masses", "method": {"name": "r²SCAN without spin–orbit coupling or phonons, as the bare bands' conductivity masses, averaged over each edge's carriers at 300 K", "program": "The DFT code and BoltzTraP2 26.3.1", "known_error": "We have no test on magnets, whose masses depend strongly on the functional."}, "notes": ["A carrier's mass is the harmonic mean over directions.", "The distance to the next band is the least at one k-point, among the states within 0.1 eV of the edge.", "The moments are held in their order, which a real crystal may have lost at 300 K. Another order, even of nearly the same energy, can halve or double a heavy mass.", "The remaining notes are on the crystal's structure and ground state.", "r²SCAN binds monovalent Cu in oxides too weakly against divalent Cu and the metal, by about 0.1 eV for each Cu atom in our test against measurement. So it makes Cu₂O unstable against CuO and Cu, though the real one is stable.", "r²SCAN can choose the wrong magnetic order, or give one to a crystal that really has none."], "caution": "Some of these results are doubtful; see the notes after them.", "values": {"electron_mass_mₑ": 1.0, "electron_masses_by_direction_mₑ": {"along b": 0.78, "along c": 0.8, "along a": 2.2}, "electron_density_of_states_mass_mₑ": 1.0, "effective_density_of_conduction_states_at_300_K_per_cm3": 2.6e+19, "distance_to_the_next_conduction_band_of_its_spin_eV": 0.36, "hole_mass_mₑ": 0.47, "hole_masses_by_direction_mₑ": {"along b": 0.33, "along c": 0.33, "along a": 3.0}, "hole_density_of_states_mass_mₑ": 0.9, "effective_density_of_valence_states_at_300_K_per_cm3": 2.1e+19, "distance_to_the_next_valence_band_of_its_spin_eV": 0.01}, "structure": {"cell": {"a": 3.662, "b": 10.944, "c": 11.042}, "sites": [["Sr", "2a", 0, 0.0055, 0], ["Sr", "2a", 0, 0.2175, 0.2708], ["Sr", "2a", 0, 0.4888, 0.0653], ["La", "2a", 0, 0.2845, 0.7937], ["Cu", "2b", 0.5, 0.035, 0.7454], ["Cu", "2b", 0.5, 0.2481, 0.531], ["Cu", "2b", 0.5, 0.2478, 0.034], ["Cu", "2b", 0.5, 0.4653, 0.3128], ["O", "2a", 0, 0.064, 0.7278], ["O", "2a", 0, 0.4693, 0.32], ["O", "2b", 0.5, 0.1061, 0.1329], ["O", "2b", 0.5, 0.1365, 0.4138], ["O", "2b", 0.5, 0.1522, 0.8872], ["O", "2b", 0.5, 0.3531, 0.1712], ["O", "2b", 0.5, 0.3566, 0.6534], ["O", "2b", 0.5, 0.387, 0.9277]], "relaxed_in": "r²SCAN", "starting_structure": "a calculated one from the Materials Project"}, "ground_state": {"method": "r²SCAN", "program": "dft", "energy_above_hull_meV_per_atom": 18, "magnetic_order": "antiferromagnetic"}, "notes_on_the_results": {"notes": ["The gap of these bands, 0.42 eV, is well under HSE06's, 2.56, but HSE06 can overstate the gaps of such compounds, so either may be the nearer.", "The magnetic cell is twice as large as the crystal's primitive cell. That folds the bands, so the next band can be the same one, brought from another wavevector.", "The remaining notes are on the crystal's structure and ground state.", "Without a U, the gap in r²SCAN of a compound with moments on an open d shell can be several times too narrow."]}, "run_times": {"this_property": ["r²SCAN single point with band energies, 13 runs (64 atoms, 120 k-points, spin-polarised): from 2.6 min (bands at 1 k-point) to 11 min (bands at 104 k-points) on 16 vCPUs (AMD EPYC), summing to 1.8 h.", "BoltzTraP2, band interpolation and Boltzmann transport (64 atoms, 14 bands, 617 irreducible k-points): 10 s on 4 vCPUs (AMD EPYC).", "Together these used 30 vCPU-hours."]}}